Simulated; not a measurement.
{"material": "amorphous Ta₀.₉Ga₀.₁O₂.₄ on GaN", "family": "amorphous insulators on GaN and silicon carbide", "design": {"channel": "GaN", "host": "Ta", "guest": "Ga", "share": 0.1, "nitrogen": 0}, "what": "one cell of amorphous Ta₀.₉Ga₀.₁O₂.₄", "formula": "Ga3Ta27O72", "method": "Quenched from the melt with the learned potential PET-MAD, which also gave the vibrations, and relaxed with its cell in r²SCAN (our DFT code). The gap with vibrations is from one snapshot, so its difference from the gap at rest is noisy. A gap is at Γ. It passes over one filled level for every 20 anions, and up to as many empty ones that are spread over fewer than ten atoms. The optical permittivity is from r²SCAN in VASP.", "check_against_measurements": {"summary": "Barriers for holes were compared with 18 photoemission values from three groups, mostly of simple oxides on GaN. A change of insulator within one group's values was 0.63 eV off, against 1.03 eV for predicting no change, but among the metal oxides alone it was hardly better than predicting no change. Barriers for electrons failed the same check (1.6 eV off, no better than no change), and oxynitrides, the interface's own dipole and the other properties are unchecked.", "properties": {"barrier for holes": {"bar": "missed, with an error in a change of 0.63 eV, where 0.5 was allowed and predicting no change gives 1.03", "least_change_taken_as_resolved": "0.65 eV"}}, "failed": {"barrier for electrons": "an error in a change of 1.63 eV, against a bar of 0.50 and 1.60 for predicting no change"}}, "known_limit": "Against 12 measured cases on GaN and SiC, ten of this method's conduction edges were within about 0.8 eV, as often high as low. MgO's was about 3 eV too low, and that of an oxide of Al and Ti 1.5 eV too high. So a change in the barrier for electrons between insulators was no better than predicting none.", "caveats": ["By our own rule, a cell is partly crystallised if its cations' strongest Bragg peak is over half a perfect crystal's. Glassy ones have 0.15 to 0.4 of it, and some lie between.", "The hybrid's gaps of these glasses can miss those of real films by about 2 eV either way. Silica's is 9.9 eV against a measured 8.9 (Afanas'ev and Stesmans, 2000), and MgO's barriers on GaN are 2.3 eV for holes and 0.1 for electrons, against a measured 1.2 and 2.8 (Supardan and colleagues, 2019)."], "quench_ps": 13.8, "partly_crystallised": false, "density_g_cm3": 6.329, "optical_permittivity_zz": 3.725, "gap_ev": {"r2scan": 4.005, "hse06": 5.077, "dielectric_dependent_pbe0": 6.018, "dielectric_dependent_pbe0_with_vibrations": 5.68}, "cations": {"Ga": {"anions_around": 4.0, "median_bond_angstrom": 1.819}, "Ta": {"anions_around": 5.593, "median_bond_angstrom": 1.948}}, "largest_force_left_ev_angstrom": 0.073, "structure_from_learned_potential": {"lattice_angstrom": [[11.746, 0.0, 0.0], [0.0, 11.746, 0.0], [0.0, 0.0, 11.746]], "sites_fractional": [["O", 0.2262, 0.0938, 0.4635], ["Ta", 0.4593, 0.3669, 0.5859], ["Ta", 0.5222, 0.3168, 0.3258], ["O", 0.1719, 0.8653, 0.4563], ["Ta", 0.3574, 0.7001, 0.2217], ["O", 0.3197, 0.1876, 0.8977], ["O", 0.534, 0.2465, 0.4895], ["Ta", 0.8179, 0.2169, 0.154], ["O", 0.914, 0.2596, 0.2712], ["O", 0.0632, 0.9841, 0.6212], ["Ta", 0.8256, 0.7136, 0.0309], ["O", 0.1427, 0.6697, 0.7894], ["O", 0.8738, 0.6879, 0.1748], ["O", 0.5508, 0.479, 0.8595], ["O", 0.8853, 0.8796, 0.0423], ["Ta", 0.2607, 0.5372, 0.4459], ["O", 0.7301, 0.3401, 0.1019], ["O", 0.4321, 0.7734, 0.3453], ["Ta", 0.4516, 0.7849, 0.5115], ["O", 0.3744, 0.9164, 0.5466], ["O", 0.6059, 0.4389, 0.4005], ["Ta", 0.6081, 0.2927, 0.7929], ["O", 0.4726, 0.7596, 0.1233], ["O", 0.2035, 0.9853, 0.2118], ["O", 0.5094, 0.5148, 0.6239], ["O", 0.6853, 0.6523, 0.7508], ["O", 0.9144, 0.6676, 0.3997], ["O", 0.8129, 0.5304, 0.5672], ["O", 0.3888, 0.2064, 0.3291], ["O", 0.9198, 0.0948, 0.8063], ["Ta", 0.9773, 0.1122, 0.6521], ["O", 0.5428, 0.2753, 0.9536], ["Ta", 0.2014, 0.5108, 0.732], ["O", 0.2175, 0.7655, 0.2235], ["O", 0.9624, 0.4501, 0.424], ["O", 0.6829, 0.7902, 0.0143], ["O", 0.7327, 0.0372, 0.3998], ["Ta", 0.0043, 0.7416, 0.7854], ["O", 0.0009, 0.8905, 0.843], ["Ta", 0.9366, 0.013, 0.9417], ["O", 0.1693, 0.3876, 0.4325], ["O", 0.4768, 0.7429, 0.6667], ["O", 0.3118, 0.6248, 0.0694], ["O", 0.8432, 0.8646, 0.4628], ["O", 0.9263, 0.6762, 0.907], ["Ta", 0.8722, 0.7972, 0.32], ["Ta", 0.2227, 0.9764, 0.5606], ["O", 0.2928, 0.4761, 0.6068], ["O", 0.3307, 0.4041, 0.9967], ["Ta", 0.4014, 0.2696, 0.0282], ["Ta", 0.9604, 0.5793, 0.5312], ["O", 0.5457, 0.922, 0.8575], ["Ta", 0.4032, 0.5528, 0.9689], ["O", 0.7966, 0.2919, 0.4786], ["O", 0.6102, 0.8233, 0.4995], ["Ta", 0.7194, 0.9323, 0.5455], ["O", 0.0957, 0.0351, 0.9964], ["O", 0.9524, 0.7151, 0.6397], ["Ta", 0.2666, 0.2477, 0.4169], ["O", 0.7583, 0.5652, 0.0063], ["O", 0.3372, 0.5612, 0.8196], ["O", 0.0152, 0.2187, 0.5288], ["O", 0.5328, 0.513, 0.0677], ["O", 0.7442, 0.0806, 0.1745], ["Ta", 0.7143, 0.9394, 0.1002], ["Ta", 0.238, 0.024, 0.0683], ["O", 0.4424, 0.2983, 0.7358], ["O", 0.7409, 0.8561, 0.2352], ["Ga", 0.7187, 0.4238, 0.5125], ["O", 0.485, 0.6963, 0.905], ["Ta", 0.6919, 0.1657, 0.4758], ["Ta", 0.2634, 0.2108, 0.7463], ["O", 0.9958, 0.8784, 0.2748], ["Ga", 0.674, 0.9941, 0.8091], ["Ta", 0.0126, 0.3048, 0.3975], ["Ta", 0.6603, 0.4451, 0.9936], ["O", 0.3085, 0.2592, 0.5843], ["O", 0.2769, 0.0561, 0.6993], ["O", 0.3365, 0.9158, 0.9991], ["O", 0.617, 0.0577, 0.5763], ["Ta", 0.4868, 0.8458, 0.984], ["O", 0.2048, 0.3704, 0.7955], ["O", 0.1361, 0.2271, 0.3179], ["Ta", 0.5415, 0.6207, 0.7506], ["O", 0.4758, 0.3197, 0.1683], ["O", 0.9103, 0.157, 0.042], ["O", 0.6488, 0.1455, 0.7825], ["O", 0.8332, 0.095, 0.5831], ["Ga", 0.146, 0.8729, 0.3065], ["O", 0.56, 0.9627, 0.0819], ["O", 0.6345, 0.3489, 0.6402], ["O", 0.6511, 0.2265, 0.3122], ["O", 0.7482, 0.9105, 0.7017], ["O", 0.0576, 0.5091, 0.6523], ["O", 0.3246, 0.5596, 0.2968], ["O", 0.7322, 0.361, 0.8685], ["O", 0.3857, 0.3917, 0.4307], ["O", 0.1239, 0.6077, 0.4609], ["O", 0.7617, 0.0098, 0.9446], ["O", 0.3185, 0.1532, 0.1101], ["O", 0.3483, 0.6585, 0.5055], ["O", 0.106, 0.1921, 0.7286]]}, "structure_after_r2scan": {"lattice_angstrom": [[11.094, 0.301, -0.046], [0.301, 12.346, -0.557], [-0.046, -0.557, 11.999]], "sites_fractional": [["O", 0.2723, 0.0915, 0.4641], ["Ta", 0.4653, 0.3646, 0.5908], ["Ta", 0.5364, 0.3188, 0.3062], ["O", 0.1868, 0.8973, 0.4396], ["Ta", 0.3706, 0.6959, 0.2346], ["O", 0.3044, 0.2143, 0.8921], ["O", 0.5819, 0.2963, 0.4724], ["Ta", 0.8131, 0.2095, 0.149], ["O", 0.9306, 0.2524, 0.249], ["O", 0.072, 0.0151, 0.6172], ["Ta", 0.8372, 0.7036, 0.0193], ["O", 0.158, 0.6962, 0.7612], ["O", 0.8813, 0.6841, 0.1649], ["O", 0.5552, 0.4757, 0.868], ["O", 0.8873, 0.86, 0.0416], ["Ta", 0.2652, 0.5245, 0.4409], ["O", 0.758, 0.3436, 0.0906], ["O", 0.4454, 0.7436, 0.3723], ["Ta", 0.4405, 0.7681, 0.5374], ["O", 0.3356, 0.8739, 0.6081], ["O", 0.6382, 0.4392, 0.334], ["Ta", 0.5775, 0.2652, 0.8173], ["O", 0.4781, 0.7613, 0.1403], ["O", 0.1763, 0.9943, 0.2013], ["O", 0.5341, 0.4905, 0.647], ["O", 0.7132, 0.6341, 0.7852], ["O", 0.8928, 0.6652, 0.3962], ["O", 0.7924, 0.5291, 0.5422], ["O", 0.4207, 0.2026, 0.3354], ["O", 0.9135, 0.0833, 0.7914], ["Ta", 0.9681, 0.1477, 0.6547], ["O", 0.5257, 0.275, 0.9771], ["Ta", 0.1949, 0.5257, 0.7269], ["O", 0.2343, 0.7788, 0.2316], ["O", 0.943, 0.441, 0.4031], ["O", 0.6825, 0.7753, 0.013], ["O", 0.8375, 0.0763, 0.5514], ["Ta", 0.9954, 0.7253, 0.7642], ["O", 0.9716, 0.871, 0.8231], ["Ta", 0.9257, 0.0078, 0.9142], ["O", 0.1704, 0.3743, 0.4267], ["O", 0.5135, 0.7076, 0.6616], ["O", 0.3231, 0.6194, 0.0846], ["O", 0.8071, 0.8712, 0.4415], ["O", 0.9462, 0.6684, 0.8976], ["Ta", 0.8632, 0.7841, 0.3093], ["Ta", 0.2286, 0.9915, 0.5641], ["O", 0.294, 0.48, 0.608], ["O", 0.3131, 0.4128, 0.9977], ["Ta", 0.3724, 0.2794, 0.0388], ["Ta", 0.9416, 0.5923, 0.526], ["O", 0.5324, 0.8842, 0.8623], ["Ta", 0.4042, 0.5392, 0.9737], ["O", 0.8128, 0.2805, 0.4386], ["O", 0.5717, 0.8638, 0.5197], ["Ta", 0.7038, 0.9524, 0.5437], ["O", 0.0928, 0.0153, 0.972], ["O", 0.9206, 0.7272, 0.6202], ["Ta", 0.2825, 0.2325, 0.417], ["O", 0.7778, 0.5538, 0.9978], ["O", 0.3193, 0.5575, 0.8354], ["O", 0.0271, 0.2194, 0.5203], ["O", 0.5426, 0.5007, 0.074], ["O", 0.7806, 0.0603, 0.1775], ["Ta", 0.7328, 0.9308, 0.105], ["Ta", 0.2282, 0.0174, 0.0643], ["O", 0.4224, 0.3221, 0.7529], ["O", 0.7297, 0.8511, 0.2309], ["Ga", 0.7713, 0.4304, 0.4217], ["O", 0.486, 0.6789, 0.915], ["Ta", 0.7252, 0.2086, 0.5446], ["Ta", 0.2617, 0.2378, 0.746], ["O", 0.9896, 0.8631, 0.2827], ["Ga", 0.641, 0.9753, 0.8218], ["Ta", 0.0156, 0.294, 0.3921], ["Ta", 0.6799, 0.4396, 0.9943], ["O", 0.3191, 0.2703, 0.5802], ["O", 0.2952, 0.0938, 0.6851], ["O", 0.3349, 0.9027, 0.0125], ["O", 0.6209, 0.0848, 0.5128], ["Ta", 0.4963, 0.8285, 0.9997], ["O", 0.1802, 0.3911, 0.7735], ["O", 0.1468, 0.2044, 0.3197], ["Ta", 0.5618, 0.6082, 0.7701], ["O", 0.4269, 0.338, 0.1835], ["O", 0.8945, 0.1416, 0.0224], ["O", 0.5914, 0.1175, 0.8055], ["O", 0.8349, 0.2544, 0.6621], ["Ga", 0.146, 0.8935, 0.2973], ["O", 0.5659, 0.9545, 0.0802], ["O", 0.6079, 0.2771, 0.6582], ["O", 0.6531, 0.2302, 0.2323], ["O", 0.7247, 0.9353, 0.6938], ["O", 0.0253, 0.5516, 0.6734], ["O", 0.3143, 0.564, 0.3018], ["O", 0.7192, 0.3263, 0.8705], ["O", 0.398, 0.3977, 0.4351], ["O", 0.1088, 0.5835, 0.4678], ["O", 0.7541, 0.986, 0.9382], ["O", 0.3005, 0.1512, 0.09], ["O", 0.3387, 0.6457, 0.5147], ["O", 0.0926, 0.2106, 0.7401]]}, "run_times": ["r²SCAN and HSE06 on the channel's crystal in our DFT code (4 atoms): 11 s on 16 vCPUs (Intel Xeon).", "melt, quench and vibrations of the glass with PET-MAD, 6 runs (102 atoms): 1,835 to 2,426 s each on 4 vCPUs (AMD EPYC).", "r²SCAN relaxation of the glass in our DFT code, 6 runs (102 atoms): 229 to 603 s each on 16 vCPUs (AMD EPYC).", "levels of the glass in our DFT code, once with HSE06 and twice with dielectric-dependent PBE0, 6 runs (102 atoms): 253 to 460 s each on 16 vCPUs (AMD EPYC, Intel Xeon).", "melt and quench of the insulator on the channel with PET-MAD, 10 runs (279 atoms): 1,104 to 1,583 s each on 16 vCPUs (AMD EPYC).", "r²SCAN relaxation of the stack in our DFT code, 10 runs (369 atoms): 309 to 1,101 s each on 16 vCPUs (AMD EPYC, Intel Xeon)."]}